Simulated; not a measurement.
{"formula": "NbV2O7", "space_group": "Pa-3", "property": "magnetic moments under pressure", "method": {"name": "r²SCAN+U (U = 1 eV on V), from cells of slightly less and more volume with the shape and atoms relaxed, at 0 K", "program": "dft", "known_error": "In our tests of r²SCAN on three strongly magnetic metals, the net moment's fall with pressure was within 12% of the measured one in two of them, but three times too small in YFe₂, and in 29 crystals whose d ln m/d ln V was 1 or more, another meta-GGA found no magnetic order in half, and typically differed by a factor of two in the rest."}, "notes": ["The remaining notes are on the crystal's structure and ground state.", "r²SCAN+U can choose the wrong magnetic order, or give one to a crystal that really has none.", "A U can give moments to a compound with one d electron that really has none, as it does the metal SrVO₃, and VO₂, whose ions really pair."], "caution": "The crystal's structure or ground state is in some doubt; see the notes after the results.", "structure": {"cell": {"a": 8.749}, "sites": [["Nb", "4a", 0, 0, 0], ["V", "8c", 0.384, 0.384, 0.384], ["O", "4b", 0.5, 0.5, 0.5], ["O", "24d", 0.063, 0.6968, 0.4079]], "relaxed_in": "r²SCAN+U (U = 1 eV on V)", "starting_structure": "a calculated one from the Alexandria database"}, "values": {"log_moment_slope_with_log_volume": 0.55, "hydrostatic_bulk_modulus_GPa": 87.1}, "ground_state": {"method": "r²SCAN+U", "program": "dft", "energy_above_hull_meV_per_atom": 52, "magnetic_order": "ferromagnetic"}, "notes_on_the_results": {"notes": ["With 2% less and more volume (steps of 0.02 in ln V), and the shape and atoms relaxed, in the same magnetic order, the pressure changes by +1.64 and −1.85 GPa, which is a bulk modulus of 87.1 GPa.", "The integral of the spin density's size, which is 0.16 μB per atom, changes by −0.94% when squeezed and by +1.28% when stretched, so d ln m/d ln V is 0.55. The net moment doesn't change.", "The remaining notes are on the crystal's structure and ground state.", "The V ions lie on a symmetry axis and, by a rough count from the net moment, may have their d level partly filled, and no run started from a Jahn–Teller distortion that alternates from ion to ion. So r²SCAN+U could have missed a gap that needs such a distortion, or an order of the orbitals or charges.", "The ground state's Fermi level lies about 0.8 eV above a gap of about 2.1 eV, with 4 electrons between them for every 40 atoms.", "The crystal comes out as a metal with its U, which suits insulators: a U favours moments, and an order of charges or orbitals that would open a gap can be missed."]}, "run_times": {"this_property": ["r²SCAN+U relaxation in a fixed cell, 3 runs (40 atoms, 128 k-points, spin-polarised): from 35 s (2 steps) to 87 s (4 steps) on 16 vCPUs (AMD EPYC), summing to 3.5 min."]}}